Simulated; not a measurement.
{"formula": "BaSr4Pd", "space_group": "C2/m", "property": "electric field gradients and quadrupole couplings", "method": {"name": "r²SCAN", "program": "dft", "known_error": "In our tests on 74 crystals, none a known magnet or with a U, 83 quadrupole couplings lay typically 10% from the measured ones, but small ones can be far off, and in four salts with nearly degenerate d orbitals Fe's Mössbauer splittings were mostly 1.6 to 3 times too large."}, "notes": ["The gradients are those of the magnetic state, whose order, uneven filling of the orbitals or slight distortion can give a site a gradient or an asymmetry that the structure's symmetry forbids.", "The remaining notes are on the crystal's structure and ground state.", "r²SCAN can give a metal moments that are too large, or that the real one lacks, and can choose the wrong order."], "caution": "Some of these results are doubtful; see the notes after them.", "values": {"sites": null}, "structure": {"cell": {"a": 20.28, "b": 8.363, "c": 7.25, "beta": 106.86}, "sites": [["Ba", "4i", 0.1992, 0, 0.1811], ["Sr", "4g", 0, 0.257, 0], ["Sr", "4i", 0.3243, 0, 0.7863], ["Sr", "8j", 0.1041, 0.2563, 0.6152], ["Pd", "4i", 0.4797, 0, 0.6695]], "relaxed_in": "r²SCAN", "starting_structure": "a calculated one from the Alexandria database"}, "ground_state": {"method": "r²SCAN", "program": "dft", "energy_above_hull_meV_per_atom": 47, "magnetic_order": "ferromagnetic", "kind_of_order_is_decided_in_this_method": false}, "notes_on_the_results": {"notes": ["The gradients are for atoms at rest. Vzz is the tensor's principal value of largest size, in 10²¹ V/m², and η its asymmetry. C_Q is the size of eQVzz/h, for ¹³⁷Ba, which has spin 3/2 and Q = +236 mb (Stone, IAEA, INDC(NDS)-0833, 2021). A site's number counts its element's sites in the structure's order. None is given as a value, since a gradient at Ba didn't settle.", "The gradient at Ba didn't settle, since its Vzz of about +2.60 changes by 2.19 on a coarser mesh of k-points.", "Vzz at other sites: Sr1 +4.60, Sr2 −2.71, Sr3 −4.25 (with η = 0.85, so of unsure sign), Pd −7.44. Vzz at Sr2 is unsure, since it changes much with the k-points.", "At another element's site that isn't called unsure, a coarser mesh of k-points may change the gradient by up to a quarter, or by 0.04 × 10²¹ V/m² where it is small.", "The remaining notes are on the crystal's structure and ground state.", "Another structure of this formula, one from Alexandria in space group C2/c, lies 36 meV per atom below the crystal.", "The magnetic order is undecided, since no order with opposed spins was tried."]}, "run_times": {"this_property": ["r²SCAN single point with electric field gradients, with its SCF unconverged (12 atoms, 336 k-points, spin-polarised): 14 min on 16 vCPUs (Intel Xeon).", "r²SCAN single point with electric field gradients (12 atoms, 336 k-points, spin-polarised): 5.5 min on 32 vCPUs (Intel Xeon).", "r²SCAN single point with electric field gradients (12 atoms, 160 k-points, spin-polarised): 17 min on 16 vCPUs (Intel Xeon).", "Together these used 11 vCPU-hours."]}}